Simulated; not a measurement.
{"formula": "MnHf(SO4)3", "space_group": "R3c", "property": "dielectric response", "method": {"name": "r²SCAN+U (U = 1.7 eV on Mn) finite displacements for the vibrations and the Born charges, by forces and Berry phases, and HSE06 perturbation theory for the electronic permittivity, at 0 K, in its magnetic order", "program": "dft", "known_error": "In our tests of this method on magnetic insulators in which HSE06 gave a value, most of them with a U, the electronic permittivity was typically 5% from the measured one (12 crystals, whose mean errors reached 10%), and the static one typically 7% (15, many measured at room temperature, whose mean errors reached 21%)."}, "notes": ["Perturbation theory here doesn't take r²SCAN with spin, so the electronic permittivity is HSE06's, on the same structure.", "The indices and the reflectance, at normal incidence, hold well below the gap and above the vibrations, and the polarisability is by Clausius and Mossotti's relation. A single permittivity is a mean over directions, and the single index and the reflectance follow from the mean electronic permittivity. The principal indices are listed lowest first, and the birefringence is their spread.", "Tensors have x along a and y in the plane of a and b, and a Born tensor is that of the atom at its site's listed position, with a row for each direction of the field. An element's sites are numbered in the structure's order.", "The listed frequencies are harmonic, at Γ and transverse, with each degenerate set given once. Stability away from Γ wasn't calculated.", "The static permittivity is for a cell that keeps its shape, so it leaves out any part from a piezoelectric strain.", "The values leave out spin–orbit coupling.", "The remaining notes are on the crystal's structure and ground state.", "In our tests on oxides of divalent Mn or Ni, the gap in r²SCAN with a U was mostly too narrow, by up to 1.8 eV.", "r²SCAN+U can choose the wrong magnetic order, or give one to a crystal that really has none."], "structure": {"cell": {"a": 8.633, "c": 23.951}, "sites": [["Mn", "6a", 0, 0, 0.0066], ["Hf", "6a", 0, 0, 0.2068], ["S", "18b", 0.0474, 0.3787, 0.273], ["O", "18b", 0.0636, 0.2228, 0.5611], ["O", "18b", 0.0566, 0.2162, 0.2558], ["O", "18b", 0.1251, 0.4669, 0.6227], ["O", "18b", 0.171, 0.4521, 0.3223]], "relaxed_in": "r²SCAN+U (U = 1.7 eV on Mn)", "starting_structure": "a guess, made by putting other elements into another crystal's structure, and relaxing or resizing it with learned potentials"}, "values": {"static_permittivity": 7.01, "electronic_permittivity": 2.46, "ionic_permittivity": 4.55, "refractive_index": 1.57, "principal_refractive_indices": [1.569, 1.569, 1.571], "birefringence": 0.002, "reflectance_below_the_gap": 0.049, "electronic_polarisability_Å3_per_formula_unit": 20.2, "static_permittivity_tensor": [[6.88, 0, 0], [0, 6.88, 0], [0, 0, 7.27]], "electronic_permittivity_tensor": [[2.46, 0, 0], [0, 2.46, 0], [0, 0, 2.47]], "born_charges_e": [{"site": "Mn", "mean": 2.66, "tensor": [[2.63, 0.06, 0], [-0.06, 2.63, 0], [0, 0, 2.72]]}, {"site": "Hf", "mean": 5.71, "tensor": [[5.63, -0.41, 0], [0.41, 5.63, 0], [0, 0, 5.88]]}, {"site": "S", "mean": 4.19, "tensor": [[3.78, 0.17, -0.15], [-0.06, 4.66, 0.89], [-0.45, 0.81, 4.14]]}, {"site": "O1", "mean": -1.43, "tensor": [[-1.34, 0.4, 0.47], [0.37, -1.26, -0.46], [0.38, -0.48, -1.68]]}, {"site": "O2", "mean": -2.11, "tensor": [[-1.33, 0.93, 0.52], [1.02, -3.3, -1.31], [0.68, -1.47, -1.68]]}, {"site": "O3", "mean": -1.5, "tensor": [[-1.06, -0.4, -0.3], [-0.36, -2.25, -0.56], [-0.35, -0.67, -1.19]]}, {"site": "O4", "mean": -1.95, "tensor": [[-1.31, -0.61, -0.71], [-0.69, -2.09, -1.39], [-0.76, -1.25, -2.46]]}], "infrared_active_frequencies_cm-1": [46, 80, 93, 94, 97, 103, 109, 122, 123, 133, 140, 153, 161, 182, 183, 190, 220, 247, 249, 281, 283, 296, 413, 430, 440, 442, 447, 450, 576, 585, 585, 610, 618, 619, 649, 650, 657, 964, 965, 970, 1020, 1040, 1084, 1153, 1166, 1240, 1242, 1267, 1270], "permittivity_that_each_adds": [0.01, 0.0, 0.01, 0.0, 0.04, 0.05, 0.02, 0.22, 0.07, 0.01, 0.31, 0.0, 0.44, 0.37, 0.13, 0.15, 0.03, 0.11, 0.61, 0.56, 0.34, 0.22, 0.01, 0.0, 0.0, 0.01, 0.0, 0.0, 0.0, 0.04, 0.01, 0.0, 0.0, 0.0, 0.01, 0.0, 0.01, 0.19, 0.21, 0.13, 0.02, 0.02, 0.0, 0.01, 0.06, 0.01, 0.03, 0.06, 0.02], "other_optical_frequencies_cm-1": [44, 108, 131, 173, 183, 216, 235, 336, 435, 452, 593, 624, 658, 1030, 1166, 1201, 1347], "highest_polar_longitudinal_frequency_cm-1": 1316}, "ground_state": {"method": "r²SCAN+U", "program": "dft", "energy_above_hull_meV_per_atom": 0, "magnetic_order": "antiferromagnetic"}, "notes_on_the_results": {"notes": ["Of the 4.55 that the ions add to the mean permittivity, 0.61 comes from the vibration at 249 cm⁻¹ (kinetic energy 50% O and 39% Mn), 0.56 from that at 281 cm⁻¹ (77% O and 16% Hf) and 0.44 from that at 161 cm⁻¹ (81% O and 15% Hf). The lowest vibration that adds 0.1 or more is at 122 cm⁻¹ (64% O, 23% S and 12% Hf), and adds 0.22. The polar vibrations' mean frequency, weighted by what each adds and taken over inverse squares, is 207 cm⁻¹. That leaves out those under 103 cm⁻¹, which together add only 0.06.", "The lowest optical vibration's kinetic energy is 90% O, and the highest one's 57% O and 43% S.", "For comparison, the crystal was relaxed again and calculated wholly in PBEsol, with a U of 3.9 eV on Mn. Its volume there is 0.4% larger. Its gap on the k-mesh is then 4.39 eV. That gives a mean electronic permittivity of 2.71 and a static one of 7.67, with the lowest vibration at 49 cm⁻¹. That relaxation, and any run in PBEsol with phonons or Berry phases, count in this record's times, but not in its values."]}, "run_times": {"this_property": ["r²SCAN+U finite-difference Γ-point phonons with their ground state (34 atoms, 25 k-points, spin-polarised): 28 min on 16 vCPUs (Intel Xeon).", "r²SCAN+U single point with Berry-phase polarisation, 35 runs (34 atoms, 3×3×3 k-mesh, spin-polarised): 17 to 64 s each on 16 vCPUs, summing to 25 min.", "HSE06 single point (34 atoms, 9 k-points, spin-polarised): 1.8 min on 16 vCPUs (Intel Xeon).", "HSE06 DFPT permittivity and Born charges with their ground state (34 atoms, 9 k-points, further k-points of its own for the field's response, spin-polarised): 11 min on 32 vCPUs (Intel Xeon).", "PBEsol+U single point (34 atoms, 25 k-points, spin-polarised): 33 s on 4 vCPUs (AMD EPYC).", "PBEsol+U single point (34 atoms, 108 k-points, spin-polarised): 32 s on 16 vCPUs (AMD EPYC).", "PBEsol+U relaxation (34 atoms, 25 k-points, spin-polarised, 7 steps): 29 s on 16 vCPUs (AMD EPYC).", "PBEsol+U single point with band energies, 3 runs (34 atoms, 108 k-points, spin-polarised): from 42 s (bands at 15 k-points) to 87 s (bands at 46 k-points) on 16 vCPUs (AMD EPYC), summing to 3.0 min.", "PBEsol+U DFPT Γ-point phonons, permittivity and Born charges with their ground state (34 atoms, 25 k-points, further k-points of its own for the field's response, spin-polarised): 2.9 min on 16 vCPUs (AMD EPYC).", "Together these used 22 vCPU-hours."]}}